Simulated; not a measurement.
{"material": "amorphous Hf₄₀La₂₅Ta₂₃Sr₁₂ oxide", "nominal_atomic_percent": {"Hf": 13.94, "La": 8.71, "O": 65.16, "Sr": 4.18, "Ta": 8.01}, "how_its_cells_were_made": "The learned potential PET-MAD-S 1.6 cooled 6 melts of about 100 atoms (starting temperature 4300 to 4500 K) at 94 to 99 K/ps, with its pressure corrected to DFT's, to 45% of their starting temperature, and then to 300 K in a few ps. VASP, in r²SCAN+rVV10 without spin, then relaxed each glass's atoms and volume at 0 K. Springs kept the hot anions from pairing. So fast a quench leaves more disorder than a real glass has, and the composition may really crystallise or unmix.", "cell": "Number 4 of 6. One cell's values scatter about the glass's.", "atoms_in_the_cell": {"Hf": 14, "La": 8, "O": 65, "Sr": 5, "Ta": 8}, "structure": {"method": "A learned potential's quench, last relaxed in r²SCAN+rVV10 by our DFT code.", "cubic_cell_side_angstrom": 11.253, "positions_angstrom": {"Hf": [[1.46, 1.99, 7.91], [7.19, 9.96, 4.46], [9.54, 10.72, 7.36], [3.95, 1.86, 5.66], [2.54, 2.06, 10.89], [1.42, 4.76, 1.04], [5.71, 0.92, 9.01], [6.43, 5.46, 0.93], [4.58, 4.26, 9.85], [9.81, 4.4, 3.51], [10.35, 2.06, 5.66], [1.51, 6.76, 3.38], [9.17, 2.2, 9.21], [3.71, 9.74, 4.6]], "La": [[1.6, 1.13, 2.91], [9.06, 7.88, 1.59], [0.95, 5.09, 8.53], [4.39, 5.65, 6.62], [5.19, 11.03, 1.53], [9.0, 0.85, 2.17], [1.69, 9.94, 7.33], [7.0, 3.06, 6.56]], "O": [[4.4, 8.83, 0.94], [8.8, 10.26, 0.49], [10.49, 8.08, 10.95], [2.71, 2.72, 4.17], [2.01, 4.76, 3.01], [8.89, 3.27, 4.96], [0.4, 3.45, 6.45], [10.39, 0.58, 4.3], [5.22, 3.33, 5.13], [5.55, 5.99, 10.43], [10.06, 6.49, 8.15], [6.61, 4.82, 2.94], [8.8, 4.12, 9.8], [6.39, 11.08, 10.75], [10.73, 5.02, 1.8], [4.46, 2.03, 10.05], [7.45, 8.02, 4.86], [8.99, 1.65, 7.14], [1.6, 10.21, 4.52], [7.14, 2.14, 8.95], [4.46, 6.02, 1.65], [8.84, 6.17, 3.6], [1.66, 0.76, 9.59], [9.08, 0.1, 9.32], [1.1, 2.56, 1.02], [11.18, 8.05, 3.47], [5.32, 9.41, 3.35], [3.04, 8.13, 3.42], [3.31, 5.63, 8.82], [5.06, 6.7, 4.3], [11.13, 9.85, 8.71], [5.66, 4.34, 8.15], [2.38, 5.85, 5.28], [8.43, 5.64, 0.55], [9.69, 2.09, 11.19], [7.01, 0.25, 3.02], [1.66, 6.72, 1.39], [0.13, 2.99, 3.97], [0.08, 4.75, 10.69], [1.22, 7.6, 8.81], [8.85, 8.92, 8.52], [6.68, 7.37, 2.2], [5.59, 7.52, 7.81], [8.96, 3.28, 2.01], [5.48, 10.1, 5.76], [2.4, 3.25, 9.15], [3.1, 4.07, 0.19], [0.04, 5.51, 4.56], [6.53, 10.24, 8.42], [11.02, 2.74, 8.75], [9.04, 9.67, 3.41], [5.78, 3.72, 0.42], [3.47, 8.72, 6.33], [5.32, 1.36, 7.09], [8.15, 10.68, 5.98], [2.67, 0.73, 6.8], [0.03, 10.69, 2.18], [10.63, 9.43, 5.94], [0.03, 0.62, 6.95], [7.11, 5.5, 5.95], [3.88, 0.44, 4.09], [3.85, 9.78, 8.73], [7.46, 8.19, 10.72], [2.81, 3.47, 6.52], [3.25, 0.94, 1.19]], "Sr": [[4.46, 3.73, 2.68], [3.57, 7.61, 10.2], [7.49, 6.27, 8.93], [11.1, 10.99, 10.9], [9.69, 7.17, 5.7]], "Ta": [[5.13, 9.26, 7.48], [1.59, 4.1, 4.97], [10.64, 8.03, 9.13], [6.91, 6.23, 4.23], [10.95, 9.9, 4.0], [9.65, 4.1, 0.3], [7.82, 9.89, 10.13], [4.73, 7.69, 2.4]]}}, "density": {"method": "The volume that VASP's r²SCAN+rVV10 gave after the learned potential's quench.", "known_error": "It was 4% from the measured density (root mean square) in 45 oxide glasses and dense films.", "g_per_cm3": 7.62}, "thermal_conductivity": {"method": "Calculated by the harmonic theory of Allen and Feldman, in r²SCAN+rVV10 without spin, by our plane-wave PAW DFT code. That relaxed the cell's atoms again at its volume, to 0.003 eV/Å, and found its force constants by perturbation theory, at 500 eV and Γ. They were interpolated to 4×4×4 wavevectors, with the long-ranged forces of the Born charges. A mode's diffusivity sums its couplings to the others by the heat flux, and we gave that sum's delta function a Gaussian's standard deviation of 1 meV, which is four spacings of the lower half of the modes. The modes have Bose–Einstein statistics, and the structure is frozen at every temperature. Anharmonicity, the long free paths of sound waves, any electrons' heat and a film's interfaces are left out.", "known_error": "It usually reads low, and it failed its check on films. For about 55 bulk oxide glasses at room temperature, it gave a median 0.8 of the measured value, and 0.65 to 1.1 for eight in ten. About a quarter of those were measured as diffusivities, which we multiplied by our own heat capacities. For 19 oxide and nitride films the median was 0.8 too, but that range was 0.5 to 1.6, and it predicted the changes between one laboratory's films no better than assuming none. In–Zn and In–Ga–Zn oxides read 0.45 to 0.75, and no oxide of Hf or Zr could be checked. Other temperatures are nearly unchecked, and the cold values can be much lower still, as Si₃N₄'s was at 100 K.", "at_300_k_w_per_m_k": 0.675, "along_x_y_and_z_at_300_k_w_per_m_k": [0.703, 0.643, 0.68], "by_temperature_w_per_m_k": {"100 K": 0.359, "150 K": 0.477, "200 K": 0.566, "250 K": 0.63, "300 K": 0.675, "400 K": 0.731, "500 K": 0.763, "600 K": 0.781}}, "dielectric_response": {"method": "Perturbation theory in r²SCAN+rVV10 by our DFT code, on a shifted 2×2×2 mesh, with the ions' part from the harmonic modes at Γ. One soft mode can dominate that part in a cell.", "known_error": "These weren't themselves checked against measurements. In 356 oxide cells both constants were a median 2% above those of a method in VASP, whose static constant erred by about 25% against measured oxides. That one was 1.6 to 1.8 times too high for five of nine films with much La or Zr, and only 0.4 to 0.6 of the four highest measured constants, those of Nb₂O₅, SrTa₂O₆, LaLuO₃ and a bismuth borate.", "electronic_dielectric_constant": 4.05, "static_dielectric_constant": 19.3, "mean_born_charges_e": {"Hf": 4.84, "La": 4.22, "O": -2.42, "Sr": 2.61, "Ta": 5.37}}, "run_times": ["r²SCAN+rVV10 relaxation, perturbation theory with a field and Allen–Feldman sums in our DFT code (100 atoms): 776 s on 16 vCPUs (AMD EPYC)."]}